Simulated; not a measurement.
{"formula": "Ba2Bi2O7", "space_group": "Imma", "property": "point defect", "of": {"defect": "W on Bi's site", "site": ["Bi", "4b", 0, 0, 0.5]}, "method": {"name": "DD-RSH-CAM supercell at one k-point, with the atoms held where r²SCAN left them after a search in PBEsol, and corrected for its size", "program": "VASP 6.6.1, with our DFT code for the band gap and the permittivities, and pydefect 0.10.1 for the correction", "known_error": "Seventeen donors' levels were 0.19 eV from measured ones on average, but the six deeper than 0.1 eV were 0.4 off and the worst 1.7."}, "notes": ["Charges from +1 to −1 were calculated, in a supercell of 88 atoms whose images lie 11.4 Å apart. There, at one mean-value k-point, away from Γ, VASP relaxed eleven defect structures with PBEsol, and then, with r²SCAN, the best at each charge that the defect held. A relaxation stops, often at its first step in the second functional, once it is predicted to gain under 4 meV more in the first or 8 meV in the second, and that gain is counted. One that runs out of steps may have up to 50 meV left. The size correction (after Kumagai and Oba) uses a static permittivity of 16.5 to 19.4 by axis. Of two sites it is on the one that is lowest at a charge of +1, by 0.33 eV in PBEsol. Its other charges were started only there, and on another site its levels may differ.", "Only the nearest neighbours are listed, so longer bonds may be left out.", "In our tests on nine oxides of Zn, Cd or main-group metals, DD-RSH-CAM's gap was always wider than the measured one, by 0.7 eV on average. So this gap may be too wide, and levels may lie nearer one edge or both than is given.", "Spin–orbit coupling is left out, though it is strong in the 5d shell of W, so any level or spin that involves that shell is less sure."], "caution": "Some of these results are doubtful; see the notes after them.", "structure": {"cell": {"a": 8.011, "b": 11.038, "c": 8.175}, "sites": [["Ba", "4a", 0, 0, 0], ["Ba", "4c", 0.25, 0.25, 0.25], ["Bi", "4b", 0, 0, 0.5], ["Bi", "4d", 0.25, 0.25, 0.75], ["O", "4e", 0, 0.25, 0.8512], ["O", "8h", 0, 0.0915, 0.2851], ["O", "16j", 0.204, 0.1192, 0.5673]], "relaxed_in": "r²SCAN", "starting_structure": "a guess, made by putting other elements into another crystal's structure, and relaxing or resizing it with learned potentials"}, "values": {"host_band_gap_eV": 2.31, "stable_charges": [1, 0], "further_charges_may_be_stable": true, "transition_levels": [{"charges": "+1/0", "above_valence_band_eV": null, "below_conduction_band_eV": null}]}, "ground_state": {"method": "r²SCAN", "program": "our DFT code", "energy_above_hull_meV_per_atom": 0, "magnetic_order": "none"}, "notes_on_the_results": {"notes": ["VASP then ran DD-RSH-CAM on two of the defect's structures and on the perfect cell, with the atoms held. Those are the states that were stable in r²SCAN or might become so, with any other spin that lay lowest in PBEsol but that neither of the two could hold, and the hybrid hasn't tested any other charge. The valence-band top is the perfect cell's highest level, moved by r²SCAN's step from its k-point to the true top, and the gap of 2.3 eV is DD-RSH-CAM's by our DFT code. These values leave out spin–orbit coupling, which widens the ground state's gap by 0.03 eV. DD-RSH-CAM's share of exact exchange falls from 100% at short range to 19% at long range, which is the inverse of the crystal's electronic permittivity, and is half way between at 0.4 Å.", "As the Fermi level rises through the gap, the defect's charge goes from +1 to 0. (+1/0) isn't settled: at a charge of 0, not every starting structure settled in the search for a distortion that traps its electron. It isn't known whether the defect can turn negative.", "Counting from the valence-band top, the study from r²SCAN's energies, in HSE06's gap of 1.4 eV, has (+1/0) not settled.", "At a charge of +1, it has 6 O at 1.88 to 1.97 Å, where Bi had 6 O at 2.03 to 2.17 Å.", "In DD-RSH-CAM some of the charge is in a band at a charge of 0, so that state is left out.", "Where W has a partly filled d or f shell, its levels are less sure, since its structures and spins come from semilocal functionals, and a hybrid too can misplace such a shell. At a charge of −1 the extra electrons spread widely from each of the search's usual starting structures that settled in PBEsol, whose conduction band lies too low. So four distorted starting structures were relaxed again at a k-point where that band lies 0.55 eV higher. None gave a settled structure with those electrons localised in the gap. A DX centre isn't ruled out.", "These further numbers aren't settled. A state at a charge of 0 isn't counted, since some of the charge is in a band. If it is counted, then by DD-RSH-CAM's own states, at +1 and 0, (+1/0) lies 0.05 eV inside the conduction band. The energy of so spread an electron depends on the cell. At its one k-point, the perfect crystal's lowest empty level lies 0.44 eV above the conduction-band bottom, and the electron gains up to 0.30 eV by exchange with itself.", "The remaining notes are on the crystal's structure and ground state.", "At its size, the gap in r²SCAN is typically 20 to 40% too narrow, by our tests, and can be under half the real one."]}, "run_times": {"this_property": ["Our DFT code, r²SCAN DFPT permittivity and Born charges with their ground state (22 atoms, 4×4×4 k-mesh, further k-points of its own for the field's response): 86 s on 16 vCPUs (AMD EPYC).", "Our DFT code, RPA@r²SCAN dielectric matrix at one q-point with its ground state (22 atoms, 1 k-point, 1,508 empty bands, 150 eV screening cutoff): 50 s on 16 vCPUs (Intel Xeon).", "Our DFT code, DD-RSH-CAM single point (22 atoms, 48 k-points): 48 min on 16 vCPUs (Intel Xeon).", "Our DFT code, DD-RSH-CAM's screened stand-in single point with band energies (22 atoms, 48 k-points, bands at 3 k-points): 45 min on 16 vCPUs (Intel Xeon).", "Our DFT code, r²SCAN single point (22 atoms, 3×3×3 k-mesh): 15 s on 4 vCPUs (AMD EPYC).", "Our DFT code, HSE06 single point with band energies (22 atoms, 48 k-points, bands at 3 k-points): 19 min on 16 vCPUs (AMD EPYC).", "Our DFT code, r²SCAN single point with band energies (22 atoms, 4×4×4 k-mesh, bands at 4 k-points): 18 s on 4 vCPUs (AMD EPYC).", "Our DFT code, r²SCAN DFPT Γ-point phonons, permittivity and Born charges with their ground state (22 atoms, 4×4×4 k-mesh, further k-points of its own for the field's response): 2.5 min on 16 vCPUs (AMD EPYC).", "pydefect, finite-size charge corrections, 11 runs: 2 to 3 s each on 4 vCPUs, summing to 25 s.", "Its runs, timed or not, include those on the perfect crystal, and the semilocal search for the defect's structures."]}}